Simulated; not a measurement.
{"formula": "Sb2S3", "space_group": "Pnma", "property": "core-level shift in X-ray photoemission", "of": {"line": "S 2p", "reference": "2H-TaS₂, in space group 194"}, "method": {"name": "r²SCAN without spin–orbit coupling, with a core electron taken out of one atom in a supercell of 60 atoms, and the valence electrons relaxed (ΔSCF). Our own script subtracts the reference crystal's result", "program": "VASP 6.6.1, with our DFT code and pydefect 0.10.1 for a charged supercell's images", "known_error": "In our tests on 31 lines of mostly covalent crystals with a gap and no oxygen or halogen, it missed the measured shifts by 0.3 eV on average, usually too high, and by about 0.9 in diamond, AlN and ZnS, while in ionic oxides most shifts were about 1 eV too high."}, "notes": ["The hole leaves the supercell charged. The screening part includes a correction of +0.16 eV for its periodic images, with the electrons' permittivity of 7.8 to 13.6 that our DFT code gives in r²SCAN.", "Counted from the valence band's top, as the known error's measurements of such crystals are too, a shift tells as much of that top as of the atom's charge. Counted from the Fermi level, as most spectra are, the line would lie higher by up to that top's real distance from the conduction band. The top is r²SCAN's, whose error differs between kinds of state, so a small shift between two crystals with unlike tops may be the functional's.", "The sites of S are numbered as the structure lists them, and a value without a site is the mean over its atoms.", "A positive shift is a higher binding energy than the reference's. The initial-state part is from the level's depth in the ground state, and the screening part is positive where the hole is screened less well than in the reference. Satellites, vibrations and surfaces are left out.", "The level's depth is from the crystal's own cell, and the screening part from two runs of the supercell with the same settings, with the hole and without. There the hole's atom is a species of its own, and the others may have softer PAW files.", "The reference was calculated at its measured structure.", "The remaining notes are on the crystal's structure and ground state.", "The gap in r²SCAN+rVV10 is typically 20 to 30% too narrow, by our tests."], "caution": "The crystal's structure or ground state is in some doubt; see the notes after the results.", "values": {"binding_energy_from_the_valence_band_top_eV": 160.73, "binding_energy_shift_eV": -0.08, "initial_state_part_eV": -0.09, "screening_part_eV": 0.01, "binding_energy_from_the_valence_band_top_by_site_eV": {"S1": 160.73, "S2": 160.76, "S3": 160.69}, "binding_energy_shift_by_site_eV": {"S1": -0.08, "S2": -0.05, "S3": -0.12}, "initial_state_part_by_site_eV": {"S1": -0.1, "S2": -0.03, "S3": -0.15}, "screening_part_by_site_eV": {"S1": 0.02, "S2": -0.02, "S3": 0.03}, "counted_from": "the valence band's top", "reference_counted_from": "the Fermi level"}, "structure": {"cell": {"a": 11.472, "b": 3.841, "c": 11.215}, "sites": [["Sb", "4c", 0.029, 0.25, 0.1734], ["Sb", "4c", 0.3525, 0.25, 0.9652], ["S", "4c", 0.0496, 0.25, 0.6224], ["S", "4c", 0.2048, 0.25, 0.3092], ["S", "4c", 0.376, 0.25, 0.5607]], "relaxed_in": "r²SCAN+rVV10", "starting_structure": "a measured one from the Crystallography Open Database"}, "ground_state": {"method": "r²SCAN+rVV10", "program": "our DFT code", "energy_above_hull_meV_per_atom": 0, "magnetic_order": "none"}, "notes_on_the_results": {"notes": ["The remaining notes are on the crystal's structure and ground state.", "Only estimates put some other structures of this formula higher, so one may still be lower. They rest partly on a stored DFT result in ABINIT's r²SCAN, shifted by a fit to the scale of our DFT code's r²SCAN+rVV10, and partly on a structure that a learned potential relaxed, and DFT didn't."]}, "run_times": {"this_property": ["Our DFT code, r²SCAN DFPT permittivity and Born charges with their ground state (20 atoms, 40 k-points, further k-points of its own for the field's response): 82 s on 16 vCPUs (AMD EPYC).", "pydefect, image-charge correction: 1 s on 4 vCPUs (Intel Xeon).", "Its runs, timed or not, include those on its reference."]}}